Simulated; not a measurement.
{"formula": "GdYS3", "space_group": "Pnma", "property": "electric field gradients and quadrupole couplings", "method": {"name": "r²SCAN", "program": "dft", "known_error": "In our tests on 74 crystals, none a known magnet or with a U, 83 quadrupole couplings lay typically 10% from the measured ones, but small ones can be far off, and in four salts with nearly degenerate d orbitals Fe's Mössbauer splittings were mostly 1.6 to 3 times too large."}, "notes": ["The gradients are for atoms at rest. Vzz is the tensor's principal value of largest size. A coupling is the size of eQVzz/h, for the isotope's tabulated quadrupole moment Q (Stone, IAEA, INDC(NDS)-0833, 2021). A site's number counts its element's sites in the structure's order.", "Spin–orbit coupling is left out, which can move the gradients at and beside Gd. In our tests it moved some heavy elements' by next to nothing, and Bi's in Bi₂Se₃ by over half.", "The gradient at Gd is less sure than the known error says: in our tests on three metals, Gd's was 0.4 to 1.6 times the measured one.", "The gradients are those of the magnetic state, whose order, uneven filling of the orbitals or slight distortion can give a site a gradient or an asymmetry that the structure's symmetry forbids. Where it makes a site's atoms differ, the largest is given. An NQR line leaves out the hyperfine field of that order, which would split it.", "The remaining notes are on the crystal's structure and ground state.", "The gap in r²SCAN is typically 20 to 30% too narrow, by our tests.", "r²SCAN can choose the wrong magnetic order, or give one to a crystal that really has none."], "caution": "Some of these results are doubtful; see the notes after them.", "structure": {"cell": {"a": 7.345, "b": 3.92, "c": 15.244}, "sites": [["Gd", "4c", 0.1419, 0.25, 0.2038], ["Y", "4c", 0.2671, 0.25, 0.9572], ["S", "4c", 0.0113, 0.25, 0.3932], ["S", "4c", 0.1505, 0.25, 0.7822], ["S", "4c", 0.3756, 0.25, 0.5663]], "relaxed_in": "r²SCAN", "starting_structure": "a guess, made by putting other elements into another crystal's structure, and relaxing or resizing it with learned potentials"}, "values": {"sites": {"Gd": {"Vzz_1e21_V_per_m2": -9.59, "asymmetry": 0.26, "isotope": "155Gd", "quadrupole_coupling_size_MHz": 295, "highest_NQR_line_MHz": 149}, "Y": {"Vzz_1e21_V_per_m2": -3.58, "asymmetry": 0.61}, "S1": {"Vzz_1e21_V_per_m2": -3.73, "asymmetry": 0.25, "Vzz_axis": "along b", "isotope": "33S", "quadrupole_coupling_size_MHz": 6.26, "highest_NQR_line_MHz": 3.17}, "S2": {"Vzz_1e21_V_per_m2": 3.28, "asymmetry": 0.94, "Vzz_axis": "along b", "isotope": "33S", "quadrupole_coupling_size_MHz": 5.5, "highest_NQR_line_MHz": 3.13}, "S3": {"Vzz_1e21_V_per_m2": -2.81, "asymmetry": 0.67, "Vzz_axis": "towards a neighbouring Y", "isotope": "33S", "quadrupole_coupling_size_MHz": 4.71, "highest_NQR_line_MHz": 2.53}}}, "ground_state": {"method": "r²SCAN", "program": "dft", "energy_above_hull_meV_per_atom": 5, "magnetic_order": "antiferromagnetic"}, "notes_on_the_results": {"notes": ["By Löwdin's projections, S1's p orbital along the axis of Vzz holds 1.65 electrons, and the two across it 1.58 each on average; S2's p orbital along the axis of Vzz holds 1.55 electrons, and the two across it 1.60 each on average; S3's p orbital along the axis of Vzz holds 1.64 electrons, and the two across it 1.58 each on average. These counts move charge from anions to cations, so they compare only between sites with like neighbours, and to about 0.03 electron. In our tests an imbalance of under 0.2 electron followed the gradient poorly.", "Where the asymmetry is near 1, Vzz's sign and axis say little.", "The remaining notes are on the crystal's structure and ground state.", "Only estimates put some other structures of this formula higher, so one may still be lower. They rest partly on a stored DFT result in the DFT code's r²SCAN+rVV10, shifted by a fit to the scale of the DFT code's r²SCAN, and partly on a structure that a learned potential relaxed, and DFT didn't."]}, "run_times": {"this_property": ["r²SCAN single point with electric field gradients (20 atoms, 100 k-points, spin-polarised): 55 s on 16 vCPUs (Intel Xeon).", "r²SCAN single point (20 atoms, 100 k-points, spin-polarised): 67 s on 16 vCPUs (Intel Xeon).", "Together these used 33 vCPU-minutes."]}}